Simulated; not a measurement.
{"formula": "NaLiWF6", "space_group": "C2/c", "property": "effective masses", "method": {"name": "r²SCAN+U without spin–orbit coupling or phonons, as the bare bands' conductivity masses, averaged over each edge's carriers at 300 K", "program": "The DFT code and BoltzTraP2 26.3.1"}, "notes": ["A carrier's mass is the harmonic mean over directions.", "The distance to the next band is the least at one k-point, among the states within 0.1 eV of the edge.", "A density-of-states mass is that of one band with both spins which would hold as many carriers.", "Spin–orbit coupling on its heavy atoms can change the masses markedly.", "The moments are held in their order, which a real crystal may have lost at 300 K. Another order, even of nearly the same energy, can halve or double a heavy mass.", "Values are capped at 50 mₑ. A heavier mass is only rough, and the interpolation's noise can make it far too light.", "These masses can depend strongly on the U, and with the same U two codes differed by a quarter in one of our tests. Real carriers in such a crystal may hop as small polarons, which are left out.", "Coordinates of k are in the reciprocal axes of the conventional cell.", "The remaining notes are on the crystal's structure and ground state.", "The gap in r²SCAN+U may be too narrow, but a U on Mo or W can also open a gap in a crystal that is really a metal.", "The magnetic orders were compared without spin–orbit coupling, which is strong on W, and can change which is lowest.", "r²SCAN+U can choose the wrong magnetic order, or give one to a crystal that really has none.", "With a U, an order of the d orbitals can distort a crystal far more than it really does."], "caution": "Some of these results are doubtful; see the notes after them.", "structure": {"cell": {"a": 5.378, "b": 8.999, "c": 9.548, "beta": 90.13}, "sites": [["Na", "4a", 0, 0, 0], ["Li", "4e", 0, 0.3236, 0.25], ["W", "4e", 0, 0.6655, 0.25], ["F", "8f", 0.1478, 0.4984, 0.6422], ["F", "8f", 0.1738, 0.1849, 0.6385], ["F", "8f", 0.177, 0.1728, 0.1415]], "relaxed_in": "r²SCAN+U (U = 3 eV on W)", "starting_structure": "a calculated one from the Alexandria database"}, "values": {"electron_mass_mₑ": 44, "electron_masses_by_direction_mₑ": {"along b": 20, "along a": "over 50", "along c": "over 50"}, "electron_density_of_states_mass_mₑ": 17, "effective_density_of_conduction_states_at_300_K_per_cm3": 1.7e+21, "conduction_bottom_at": "zone-boundary point k = (0, 1, 0)", "distance_to_the_next_conduction_band_of_its_spin_eV": 0.0, "distance_to_the_conduction_bottom_of_the_other_spin_eV": 1.01, "hole_mass_mₑ": 20, "hole_masses_by_direction_mₑ": {"along a": 9.2, "along b": 30, "along c": "over 50"}, "hole_density_of_states_mass_mₑ": 11, "effective_density_of_valence_states_at_300_K_per_cm3": 8.9e+20, "valence_top_at": "Γ", "distance_to_the_next_valence_band_of_its_spin_eV": 0.0, "distance_to_the_valence_top_of_the_other_spin_eV": "over 3"}, "ground_state": {"method": "r²SCAN+U", "program": "dft", "energy_above_hull_meV_per_atom": 18, "magnetic_order": "ferromagnetic", "kind_of_order_is_decided_in_this_method": false}, "notes_on_the_results": {"notes": ["Electrons, whose edge lies at the zone-boundary point k = (0, 1, 0): 20.2 mₑ along b, 56 along a and 910 along c, with a harmonic mean of 43.8. Their density-of-states mass, that of one band with both spins which would hold as many carriers as all their valleys do, is 16.9 mₑ. At the edge's own wavevector, the next band of its spin lies 0.01 eV higher. Among the states within 0.1 eV of the edge, that vertical distance falls to zero. The other spin's edge lies about 1.01 eV higher.", "Holes, whose edge lies at Γ: 9.23 mₑ along a, 29.5 along b and 200 along c, with a harmonic mean of 20.4. Their density-of-states mass, that of one band with both spins which would hold as many carriers as all their valleys do, is 10.8 mₑ. At the edge's own wavevector, the next band of its spin lies 0.02 eV lower. Among the states within 0.1 eV of the edge, that vertical distance falls to zero. The other spin's edge lies about 3.46 eV lower.", "The remaining notes are on the crystal's structure and ground state.", "The crystal's relaxation began in space group P-31c with 18 atoms in the primitive cell, and didn't keep that symmetry.", "The magnetic order is undecided, since the lowest states are too close to rank with confidence."], "on_the_method": {"known_error": "We have no test on magnets or on bands as narrow as its electrons' and holes', whose masses depend strongly on the functional and the U, and whose real carriers often hop as small polarons."}}, "run_times": {"this_property": ["r²SCAN+U single point with band energies, 4 runs (18 atoms, 180 k-points, spin-polarised): from 27 s (bands at 40 k-points) to 70 s (bands at 320 k-points) on 16 vCPUs (Intel Xeon), summing to 2.9 min.", "BoltzTraP2, band interpolation and Boltzmann transport (18 atoms, 6 bands, 78 irreducible k-points): 4 s on 4 vCPUs (AMD EPYC).", "Together these used 47 vCPU-minutes."]}}